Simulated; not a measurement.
{"reaction": "GaFCl2 → GaCl2 + F", "what": "Loss of F from dichlorofluorogallium as a radical, in the gas", "about": "Each species is calculated as one uncharged molecule in vacuum, in its lowest form found, whatever its form in a real solid, liquid or vapour. Molecules are chosen to fill series, and some have never been made.", "series": ["Loss of F from MFCl2 as a radical, in the gas", "Loss of X from GaCl2X as a radical, in the gas", "Loss of F from GaFZ2 as a radical, in the gas", "Loss of F from GaFₙCl₃₋ₙ as a radical, in the gas"], "method": {"program": "The DFT code, in Gaussian basis sets, with all electrons and scalar relativity (X2C).", "structures": "Shapes, conformers and spins were searched with the learned potential OrbMol-v2. The lowest few of each spin were then relaxed in PBE0-D3(BJ), which also gave the harmonic vibrations. That used x2c-TZVPPall on C and H, and the energies' basis on other atoms.", "energies": "Single points on those structures, each with a search for lower electronic states, in x2c-TZVPPall (quadruple zeta from K on) with added diffuse functions, and with no counterpoise correction. Open shells are unrestricted, and so is a singlet where that lowers it. Each species has the spin that is lowest in ωB97M-V, which is the main method. ωB97M(2) is a double hybrid.", "CCSD(T)": "On restricted Hartree–Fock orbitals, in x2c-TZVPPall, plus MP2's change on going to x2c-QZVPPall with added diffuse functions. Hf to Hg instead have cc-pwCVTZ-PP and cc-pwCVQZ-PP, with core potentials. The valence is correlated, with any shells just under it, and the rest is frozen. It isn't extrapolated to a complete basis.", "thermal_terms": "An ideal gas at 1 bar, of rigid rotors with PBE0-D3(BJ)'s unscaled harmonic vibrations. The entropy of modes under about 100 cm⁻¹ is damped by Grimme's formula. Only one conformer counts, so entropies and free energies of floppy molecules are rough. All the methods share these terms, and the spin–orbit shift.", "charges_and_bond_orders": "Intrinsic charges and spin populations come from the DFT code's own form of intrinsic atomic orbitals, and bond orders are Wiberg–Mayer indices in similar orbitals.", "spin_orbit_coupling": "Only degenerate radicals' first-order lowering is counted, from their PBE0 orbitals, or for a free atom from the DFT code's built-in PBE atom."}, "check_against_measurements": "This reaction counts as unchecked, as the check had too few cases like it. On 36 measured main-group bond enthalpies (nearly all to H, halogens or alkyls, and none of them to Ga or In), ωB97M-V is off by a mean of 10 kJ/mol (3.1%), and passes the marks that were set beforehand.", "check_of_the_search": "Of 139 random reactions that were searched again, with 2.5 times the effort and other random starts, 0 of 263 species and 2 of 32 saddles came out over 4 kJ/mol lower. The largest fall in a barrier was 41 kJ/mol (13%). The reaction enthalpies moved by a mean of 0.1 kJ/mol (0.04%). That leaves out 1 whose repeat hadn't ended.", "products_less_reactants": {"enthalpy_at_298_K_kJ_per_mol": {"ωB97M-V": 500.8, "PBE0-D3(BJ)": 487.6, "r²SCAN-D4": 497.5, "ωB97M(2)": 506.5, "CCSD(T)": 509.8}, "agreement": "The 5 values agree on its sign. They span 22 kJ/mol, or 4% of ωB97M-V's.", "its_parts_kJ_per_mol": {"ωB97M-V electronic energy": 506.1, "spin–orbit shift": -1.7, "PBE0-D3(BJ) zero-point energy": -7.0, "heating to 298 K": 3.3}, "PBE0-D3(BJ)_entropy_at_298_K_J_per_mol_K": 138, "ωB97M-V_Gibbs_energy_at_1_bar_kJ_per_mol": {"298 K": 460, "500 K": 432, "700 K": 404}, "D3(BJ)_dispersion's_part_of_PBE0's_value_kJ_per_mol": 1.2}, "the_broken_bond_in_PBE0-D3(BJ)": {"ligand": "F", "distances_Å": {"Ga–F": 1.725}, "bond_order": 0.7, "relaxed_force_constant_N_per_m": 447, "ligand's_intrinsic_charge_e": -0.54, "ligand's_Bader_charge_e": -0.7, "electronic_energy_to_part_the_unrelaxed_fragments_kJ_per_mol": 498, "their_relaxation_afterwards_kJ_per_mol": {"the rest": -6, "the ligand": 0}}, "ceilings_on_the_rate": {"method": "A rough ceiling, as no path was searched: the equilibrium constant, times the rate at which the two products would rejoin if every collision of hard spheres 5 Å across did so, and at most kT/h. A barrier to rejoining, a change of spin or the need to line up makes the real rate lower, perhaps by powers of ten. It's the forward rate alone, in the high-pressure limit, so a small molecule at a reactor's pressure can be far slower, and a surface far faster. The rates aren't checked against measurements, and an error of 10 kJ/mol changes one 8-fold at 300 °C. The methods share their entropies, whose error can be tenfold too, and isn't in the spread.", "200 °C": {"log10_of_the_rate_per_s": {"ωB97M-V": -38.1, "PBE0-D3(BJ)": -36.6, "r²SCAN-D4": -37.7, "ωB97M(2)": -38.7, "CCSD(T)": -39.1}, "spread_across_methods_in_powers_of_ten": 2.5, "in_ωB97M-V": {"set_by": "the products' parting", "ΔH_kJ_per_mol": 501, "log10_of_the_prefactor_of_exp(−ΔH/RT)_per_s": 17.2}}, "300 °C": {"log10_of_the_rate_per_s": {"ωB97M-V": -28.5, "PBE0-D3(BJ)": -27.3, "r²SCAN-D4": -28.2, "ωB97M(2)": -29.0, "CCSD(T)": -29.3}, "spread_across_methods_in_powers_of_ten": 2.0, "in_ωB97M-V": {"set_by": "the products' parting", "ΔH_kJ_per_mol": 501, "log10_of_the_prefactor_of_exp(−ΔH/RT)_per_s": 17.2}}, "400 °C": {"log10_of_the_rate_per_s": {"ωB97M-V": -21.7, "PBE0-D3(BJ)": -20.7, "r²SCAN-D4": -21.5, "ωB97M(2)": -22.2, "CCSD(T)": -22.4}, "spread_across_methods_in_powers_of_ten": 1.7, "in_ωB97M-V": {"set_by": "the products' parting", "ΔH_kJ_per_mol": 501, "log10_of_the_prefactor_of_exp(−ΔH/RT)_per_s": 17.2}}}, "species": [{"species": "GaFCl2", "name": "dichlorofluorogallium", "formula": "Cl2FGa", "spin": "singlet", "starts_relaxed": {"by the learned potential": 16, "by DFT, until clearly higher": 3}, "in_PBE0-D3(BJ)": {"bonds_to_the_centre": [{"ligand": "F", "count": 1, "distances_Å": {"Ga–F": 1.725}, "bond_order": 0.7, "relaxed_force_constant_N_per_m": 447, "ligand's_intrinsic_charge_e": -0.54}, {"ligand": "Cl", "count": 2, "distances_Å": {"Ga–Cl": 2.094}, "bond_order": 1.02, "relaxed_force_constant_N_per_m": 280, "ligand's_intrinsic_charge_e": -0.28}], "angles_degrees": {"Cl–Ga–Cl": [124], "Cl–Ga–F": [118]}, "centre's_charge_e": {"intrinsic": 1.1, "Bader": 1.77}, "dipole_moment_D": 0.91, "highest_filled_level_eV": -9.77, "orbital_gap_eV": 7.57, "zero_point_energy_kJ_per_mol": 12.3, "entropy_at_298_K_J_per_mol_K": 323, "strongest_harmonic_infrared_bands_[cm⁻¹,km/mol]": [[160, 22], [170, 24], [406, 8], [479, 98], [715, 95]], "atoms_Å": "Ga 0.000 0.000 0.000; F 0.359 1.021 -1.343; Cl 1.491 -0.299 1.439; Cl -1.903 -0.867 0.103"}}, {"species": "GaCl2", "name": "gallium dichloride", "formula": "Cl2Ga", "spin": "doublet", "⟨S²⟩_in_ωB97M-V": 0.754, "starts_relaxed": {"by the learned potential": 8, "by DFT, until clearly higher": 3}, "in_PBE0-D3(BJ)": {"bonds_to_the_centre": [{"ligand": "Cl", "count": 2, "distances_Å": {"Ga–Cl": 2.154}, "bond_order": 1.04, "relaxed_force_constant_N_per_m": 208, "ligand's_intrinsic_charge_e": -0.29}], "angles_degrees": {"Cl–Ga–Cl": [119]}, "centre's_charge_e": {"intrinsic": 0.58, "Bader": 1.1}, "centre's_intrinsic_spin_population": 0.69, "dipole_moment_D": 1.74, "highest_filled_level_eV": -7.15, "orbital_gap_eV": 2.98, "zero_point_energy_kJ_per_mol": 5.3, "entropy_at_298_K_J_per_mol_K": 302, "strongest_harmonic_infrared_bands_[cm⁻¹,km/mol]": [[113, 4], [363, 22], [412, 102]], "atoms_Å": "Ga 0.000 0.000 0.000; Cl -2.016 -0.518 0.554; Cl 1.107 -1.304 -1.309"}}, {"species": "F", "name": "fluorine atom", "formula": "F", "smiles": "[F]", "spin": "doublet", "⟨S²⟩_in_ωB97M-V": 0.752}], "run_times": ["search over shapes, conformers and spins, with the learned potential OrbMol-v2, 2 runs (3 to 4 atoms): 12 to 13 s each on 4 vCPUs (AMD EPYC, Intel Xeon).", "PBE0-D3(BJ) relaxations and vibrations, in the DFT code, 3 runs (1 to 4 atoms): 4 to 112 s each on 4 vCPUs (AMD EPYC).", "single points in four functionals, with PBE0's charges and bond orders, in the DFT code, 3 runs (1 to 4 atoms): 3 to 40 s each on 4 vCPUs (AMD EPYC).", "CCSD(T) in a triple-zeta basis, and MP2 in a quadruple-zeta one, in the DFT code (4 atoms): 18 s on 8 vCPUs (AMD EPYC).", "CCSD(T) in a triple-zeta basis, and MP2 in a quadruple-zeta one, in the DFT code, 2 runs (1 to 3 atoms): 4 to 15 s each on 4 vCPUs (AMD EPYC).", "PBE0-D3(BJ) single points of the two unrelaxed fragments, in the DFT code (3 atoms): 6 s on 4 vCPUs (AMD EPYC)."]}